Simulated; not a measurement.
{"formula": "CaY2Au2", "space_group": "P4/mbm", "property": "optical response and colour of a metal", "method": {"name": "r²SCAN", "program": "dft", "known_error": "In our tests on 21 metals, its reflectance near 633 nm missed the measured one by 4 percentage points in the median, but by 19 to 28 in copper, TiN and AuAl₂, and in an earlier test by 38 in VN."}, "notes": ["The spectrum is that of independent particles, without local fields or spin–orbit coupling. The free electrons' damping isn't calculated, but taken as 0.1 eV. The transitions between bands are smeared by 0.1 eV, and their lifetimes, which would smooth peaks and dips, are left out.", "A reflectance is a flat surface's at normal incidence, and the colour is that of its mirror reflection in daylight. They and ε are means over polarisations. The film is free-standing and has that mean ε, and the sunlight is AM1.5G. The sphere is far smaller than the wavelength, and a value for a range is a mean over photon energy.", "r²SCAN puts the filled d bands of Au too high, so any transitions from them begin too low, in a true metal by some tenths of an eV.", "The lowest plasmon is taken as the first energy at which ε₁ rises through zero with an ε₂ under 2, or under 5 if that zero is sharp. The strongest peak of energy loss can lie far higher. Over 8 eV ε₁ often grazes zero, so the plasmon can be many eV wide, and another zero could have counted. Its energy hasn't been tested against measurement."], "structure": {"cell": {"a": 8.224, "c": 3.817}, "sites": [["Ca", "2a", 0, 0, 0], ["Y", "4h", 0.1546, 0.6546, 0.5], ["Au", "4g", 0.3613, 0.8613, 0]], "relaxed_in": "r²SCAN", "starting_structure": "a calculated one from the Alexandria database"}, "values": {"unscreened_plasma_energy_of_free_electrons_eV": 2.91, "least_unscreened_plasma_energy_over_polarisations_eV": 2.82, "polarisation_of_plasmon_and_onset": "none, as they are those of the mean ε", "lowest_plasmon_eV": 11.43, "interband_onset_eV": null, "reflectance_percent": {"450 nm": 53, "550 nm": 63, "633 nm": 64, "650 nm": 64}, "permittivity_at_633_nm": {"ε1": -9.2, "ε2": 12}, "interband_ε2": {"0.5 eV": 79, "0.75 eV": 44, "1 eV": 30, "1.25 eV": 30, "1.5 eV": 21, "2 eV": 11, "3 eV": 4.0, "5 eV": 6.3}, "plasmonic_quality_−ε1/ε2_at_633_nm": 0.76, "colour_CIELAB": {"L*": 83, "a*": -5, "b*": 9, "C*": 10}, "sunlight_absorbed_by_an_opaque_piece_percent": 37, "daylight_through_a_10_nm_film_percent": 39, "width_of_hyperbolic_range_eV": 0.0, "absorption_of_a_small_sphere_in_water_um2_per_um3": {"400 to 700 nm": 38, "700 to 1350 nm": 5.9}, "mean_interband_ε2_from_800_to_2500_nm": 37}, "ground_state": {"method": "r²SCAN", "program": "dft", "energy_above_hull_meV_per_atom": 40, "magnetic_order": "none"}, "notes_on_the_results": {"notes": ["The free electrons' plasma energy is 2.91 eV (2.8 across c and 3.1 along c). The mean ε₁ first rises through zero at 3.45 eV, but with an ε₂ of 3.4 that is too damped to count as a plasmon. With such a loss a zero counts only if its width is under a fifth of its energy, and this one's width is more than that energy. The lowest zero that is sharp, or has little loss, is the plasmon at 11.43 eV.", "Up to 8 eV, the mean ε₂ of the transitions between bands has a local peak of 7.9 at 6.0 eV. It is already over 1 at 0.3 eV, the lowest energy that is looked at, so no onset is given. A clear window, in which it stays under 1 just above the plasmon, is looked for only where the plasmon lies under 5 eV.", "At 633 nm, by axis, ε is −6.7 + 12i across c and −14 + 12i along c. Depending on the polarisation, it reflects 59% across c and 74% along c, a contrast of 14 points by the unrounded values.", "Between 0.5 and 5 eV, a small sphere of it in water absorbs with its most prominent peak at 3.12 eV, where its cross-section for each volume is 72 μm² per μm³ and ε is −2.7 + 3.1i for the polarisation that absorbs most. The sphere's plasmon needs ε₁ near −3.5 and a small ε₂.", "From 5.36 eV to 5.86 eV, ε₁ is negative for one polarisation and positive for another, and that is the widest of several such stretches. But to count as hyperbolic it has to be larger in size than ε₂ in both, and no such range is 0.05 eV wide. Within that stretch it comes nearest at 5.64 eV, where ε is 2.8 + 6.4i across c and −0.27 + 5.6i along c."]}, "run_times": {"this_property": ["r²SCAN single point with independent-particle optics (10 atoms, 224 k-points, 112-point k-mesh for the optics, 176 bands, k·p interpolation between the k-points): 62 s on 4 vCPUs (AMD EPYC)."]}}